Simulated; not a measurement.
{"formula": "Ba3Sr3Ca8", "space_group": "C2/m", "property": "orbital make-up of the electronic states", "method": {"name": "r²SCAN, with Löwdin's projections of the states", "program": "our DFT code", "known_error": "In our tests on 61 crystals, our DFT code and VASP agreed within 0.05 eV on a centre and 1 point on a share nine times in ten, but another choice of orbitals often changes a share by 10 to 60% of itself, and typically moves a centre by 0.1 eV, or by 0.3 for an early metal's d and 0.7 for a metal's p."}, "notes": ["Our DFT code projects the states on free atoms' orbitals, made orthogonal by Löwdin's method, and our own script averages over energy, so counts and shares are approximate.", "A shell's centre is the mean energy of the middle 80% of its filled states, over all its element's atoms, and its marks are the means around their 10% and 90% points. Its count includes its share of the bonds, so a formally empty shell has one too.", "Energies are from the Fermi level, and states are counted down to −17 eV. A shell may have gaps between its marks, so its centre is a mean and needn't be a level. Weight in a distant band can pull a mark far out, and the centre too.", "These states are calculated without spin–orbit coupling, which would split Ba 5p."], "caution": "The crystal's structure or ground state is in some doubt; see the notes after the results.", "structure": {"cell": {"a": 24.952, "b": 4.438, "c": 14.805, "beta": 120.06}, "sites": [["Ba", "2a", 0, 0, 0], ["Ba", "4i", 0.0765, 0, 0.3445], ["Sr", "2d", 0, 0.5, 0.5], ["Sr", "4i", 0.4085, 0, 0.1392], ["Ca", "4i", 0.1498, 0, 0.697], ["Ca", "4i", 0.2284, 0, 0.0842], ["Ca", "4i", 0.2814, 0, 0.43], ["Ca", "4i", 0.3388, 0, 0.7879]], "relaxed_in": "r²SCAN", "starting_structure": "a calculated one from the Alexandria database"}, "values": {"filled_shells": {"Ba 5p": {"electrons_per_atom": 6.0, "centre_eV": -14.54, "lower_mark_eV": -14.7, "upper_mark_eV": -14.4}}, "shares_at_the_fermi_level_percent": null}, "ground_state": {"method": "r²SCAN", "program": "our DFT code", "energy_above_hull_meV_per_atom": 20, "magnetic_order": "ferromagnetic", "kind_of_order_is_decided_in_this_method": false}, "notes_on_the_results": {"notes": ["A run for this analysis departs from the ground state's: the energy differs by over 25 meV per atom and a moment differs by 0.69 μB. So one of the two isn't converged, or they are in different states. For that reason its figures, which follow, don't count as the crystal's values. States at the Fermi level, per eV and per atom of each element: Ba 5d 0.831, Sr 4d 0.557 and Ca 3d 0.466. So the states there are 25% Ba 5d, 17% Sr 4d, 38% Ca 3d and 20% in other orbitals. The d shells of Ba, Sr and Ca are wide enough to take in part of their neighbours' states, so their shares can be too high. All the states, of both spins, per eV and atom: 0.709 at the Fermi level. Below it they average 1.098 over 0.3 eV and 0.858 over 1.5 eV, and above it 1.879 and 1.682. Averaged over about 0.1 eV, the curve that gives those means has 1.580 at its own Fermi level, so the figures at the Fermi level depend much on how the states are smeared and sampled. Within 1.5 eV of the Fermi level, and averaged over about 0.1 eV, that density is highest (1.97) at the upper end of that range. It is lowest (0.57) at the lower end of that range.", "The remaining notes are on the crystal's structure and ground state.", "The crystal's relaxation moved far from the starting structure.", "The magnetic order is undecided, since no order with opposed spins was tried. DFT often gives a metal weak moments that the real one lacks, so this one's may not be real."]}, "run_times": {"this_property": ["Our DFT code, r²SCAN single point with density of states, 2 runs (14 atoms, 9×9×9 k-mesh, 16×16×16 k-mesh for the density of states, spin-polarised): 50 to 56 min each on 16 vCPUs (AMD EPYC).", "Our DFT code, r²SCAN single point with density of states, 4 runs (14 atoms, 16×16×16 k-mesh for the density of states, spin-polarised): from 52 min (9×9×9 k-mesh) to 2.3 h (13×13×13 k-mesh) on 32 vCPUs, summing to 6.7 h.", "Together these used 242 vCPU-hours.", "Of these, the runs added for the analysis of the shells (methods run: r²SCAN) used 63 vCPU-hours.", "Of these, the runs added for the analysis of the Fermi level (methods run: r²SCAN) used 179 vCPU-hours.", "A calculation may also rest on runs that weren't added for it."]}}